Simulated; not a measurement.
{"film": "amorphous In–Zn oxide (In:Zn = 5:1)", "defect": "one F in place of an O", "series": "F atoms in place of O in amorphous In–Zn oxide (In:Zn = 5:1), from site to site", "method": "Plane-wave PAW DFT in our DFT code, at the one k-point (¼, ¼, ¼) and at the film's own fixed lattice. r²SCAN found the structures, with the middle of a smooth cutoff at 330 eV in the searches and then at 540 eV. HSE06, DD-PBE0 and HISS are single points at those structures, at 510 eV. DD-PBE0 has 1/ε∞ = 0.244 of exact exchange, by the film's calculated ε∞, and HISS is a double range-separated hybrid. An even number of electrons was relaxed without spin, and then tested for a lower magnetic state in r²SCAN, but not in the hybrids. \"HSE06, relaxed\" is no single point, but has each structure converged again in HSE06. At each charge DFT relaxed starting structures about the site. Where a first round of those gave a form of the wanted sort, with an even number of electrons, a learned potential proposed more. The lowest form of that sort was taken, which needn't be the lowest in the cell. Where hops were searched, it then settled, step by step, into any lower minimum that it reaches with its charge kept, either over less than 0.2 eV or, if that minimum is no hop away, by a way no higher than its lowest hop. The film wasn't annealed about it. At +1 it's the ion F⁻ at the chosen O's site, or within 2.5 Å of it. At −1, r²SCAN searched for a form that traps two further electrons on metals, of which one lies within 4.2 Å of that site or of the ion. Where there is none, or the level (+1/−1) lies over the conduction edge, it's a shallow donor as far as this search shows, and any such trap is at most metastable. Its starts had the ion at or beside its site, so that form and level are for an ion that has had no time to diffuse away. Parting into a neutral vacancy and a distant ion is often lower, and is estimated apart, where both were calculated. That adds the vacancy's formation energy to that of the added ion that is its cell's lowest in r²SCAN, with no interaction or barrier. Charge 0 wasn't searched, since all three traps of one electron that we tested gave it to the band in a larger cell. A formation energy has the Fermi level at the same method's conduction edge, counts F from ½F₂ and O from ½O₂ at rest, and has Kumagai and Oba's correction for a charge's images. A level (q/q′) is the Fermi level at which those charges' lowest forms tie. Unless they say otherwise, levels are counted from the same method's conduction edge in the perfect cell, with its atoms at rest, so a positive one is in the band. The valence edge is that cell's highest filled level, and a level under it means that the holes would rather be in the band. Two charges' forms may lie at different places, and what is calculated from both then includes the energy of that move. The edges are from a 2×2×2 mesh through Γ. Electrons that spread over more than a quarter of the atoms are the band's, and give no value. Atoms' charges and spins, lengths and harmonic wavenumbers are r²SCAN's, the last with all but the defect's own atoms held. A free energy adds the ideal gases, those atoms' modes and an O₂'s spin states, less the chosen O's three modes for each O of the film that those atoms include or replace, and no other change in the film's vibrations or edges. To see whether the glass itself had relaxed, each of r²SCAN's forms was undone and relaxed, which can miss a gain. A form one hop away wasn't, and may include one. It's the end of a hop that was recorded, and others may end lower. In, Ga and Zn count as bonded to O, F or N within 2.65, 2.35 and 2.5 Å, and to Cl within 0.35 more. Two anions are bonded within 2.1 Å, or 2.3 with Cl. A metal's count of O leaves out an added O₂. Its bond to O is broken or made if it passes that length by 0.15 Å on both sides. Coordinates are in Å from the middle of the defect's anions, or from the O that has most of a lone hole, as are a form's distances to the chosen site and to other forms. The film's change leaves out any atom that is added or taken out, with its bonds.", "film's_making": "The film is modelled by 7 cubic, periodic and stoichiometric cells of 174 atoms, with no surface and no hydrogen of their own. A learned potential cooled each from a melt, at 30 K/ps from 1,900 to 700 K, at no pressure. Most compositions were cooled more slowly, but those like this one then tend to crystallise. 1 more of this film's cells was dropped for beginning to crystallise. r²SCAN relaxed the cells to zero pressure, though a cube keeps a shear stress of about 1 GPa, and aged them: it put a vacancy (neutral, and +2) or a proton at each O, or a hydride beside each metal atom, relaxed, undid that and relaxed again, and kept any form that was over 0.04 eV lower with no O–O or metal–metal bond. A wider search can still find lower ones. A sputtered or ALD film isn't made so, and its structure may differ.", "known_errors": "At 30 sites of ten such defects in three compositions, r²SCAN's search was repeated with up to twice the starts and other random shakes. Of their 55 forms, 51 kept their energy within 0.05 eV. The other four differed by 0.3 to 0.5 eV (20 to 35% of r²SCAN's mean gap), two each way, so a search can miss a lower form. The two that fell were among the five traps beside F or Cl, so the level (+1/−1) may well be too high, there by 0.15 eV. In cells four times as large, relaxed again in r²SCAN at the lower cutoff and with no new search, 55 formation energies moved by 0.13 eV, and 39 levels by 0.12 (root mean squares; both about 9% of that gap). Those of charged added O, of two holes and of two trapped electrons moved by up to 0.5. At the same structures, 16 r²SCAN levels differed in VASP by 0.04 eV, and 47 formation energies by 0.08 (root mean squares; 3 and 6% of that gap). From each method's conduction edge, 27 two-electron levels of added O, and of N, F or Cl in an O's place, lay on average 0.60 eV higher in r²SCAN than in the RPA with G₀W₀'s edge, and 0.42 higher in HSE06 (20 and 14% of G₀W₀'s gap). DD-PBE0's and HISS's differed from the RPA's by 2 and 4% of it (root mean squares).", "lab_check": "No energy or level of this defect in an amorphous film was compared with a measurement, so those and their trends with composition are unchecked. In crystals, the enthalpies of making ZnF₂ and GaF₃ from their metals' oxides and F₂, with O₂ given off, were compared with measured ones, at 298 K and with r²SCAN's harmonic modes. HSE06's were 2.5% off (0.05 eV for each F; a root mean square), within our bar of 0.2 eV, r²SCAN's and DD-PBE0's 3%, and HISS's 6%. In crystalline In₂O₃ and ZnO, r²SCAN's search found no form that traps further electrons. That agrees with measured films of In₂O₃ and (Mg,Zn)O, in which F is a shallow donor, though most of their F gives no carrier. HSE06's gap of amorphous InGaZnO₄ is 21% under measured ones, and DD-PBE0's and HISS's are 8 to 9% over.", "cell": {"atoms": "In60 Zn12 O102", "side_Å": 13.24, "film's_density_g/cm³": 6.63}, "site": "cell 6, site 100 (In2Zn), an O that was chosen at random, apart from its cell's others", "that_O_in_the_perfect_film": {"its_metals_(and_how_many_O_each_has)": "Zn at 1.90 Å (4 O), In at 2.09 Å (6 O), In at 2.22 Å (6 O)", "Bader_charge_e": -1.28, "electron's_potential_energy_over_the_mean_at_O_eV": 0.73, "atoms_within_3.5_Å_of_it_xyz": "O 0.00 0.00 0.00; Zn 0.01 -0.95 -1.65; In 1.67 1.24 -0.14; In -2.21 0.14 0.05; Zn -0.69 1.32 2.08; O -1.84 -0.05 -2.11; O 1.11 1.94 1.83; O 0.30 2.93 -0.66; O -2.06 -0.14 2.23; O 2.77 -0.35 1.39; O -2.17 2.09 0.85; O 0.02 -2.57 1.84; O -2.59 -1.93 -0.10; O 2.55 -1.77 -0.92; O -0.10 -2.91 -1.60; In 2.04 -2.32 1.32; O 1.04 -0.32 -3.25"}, "cell's_gap_eV": {"r²SCAN": 1.03, "HSE06": 2.03, "DD-PBE0": 2.66, "HISS": 2.93, "HSE06, relaxed": 2.12}, "calculated_static_permittivity_in_the_correction": 15.4, "charges": [{"charge": "+1", "starting_structures": "23", "it_is": "a fluoride ion", "its_anions": [{"atom": "F", "its_metals_(and_how_many_O_each_has)": "Zn at 1.97 Å (3 O), In at 2.21 Å (5 O), In at 2.53 Å (5 O)", "Bader_charge_e": -0.8}], "from_the_chosen_site_Å": 0.13, "film's_change": {"furthest_move": "In by 0.20 Å"}, "atoms_within_3.5_Å_xyz": "F 0.00 0.00 0.00; Zn -0.18 -0.95 -1.71; In 1.75 1.35 -0.03; In -2.52 0.18 0.17; Zn -0.83 1.38 2.22; O -1.94 0.02 -1.94; O 0.96 1.92 1.89; O 0.28 2.85 -0.59; O 2.64 -0.30 1.42; O -0.08 -2.47 1.83; O -2.14 -0.12 2.28; O 2.47 -1.74 -0.86; O -2.27 2.11 0.94; O -0.20 -2.87 -1.52; In 1.96 -2.31 1.38; O 0.94 -0.30 -3.19; O -2.75 -1.89 -0.05", "its_own_atoms'_wavenumbers_cm⁻¹": [388, 246, 193], "formation_energy_eV": {"r²SCAN": -2.2, "HSE06": -2.03, "DD-PBE0": -1.75, "HISS": -1.7, "HSE06, relaxed": -1.99}, "of_which_the_images'_correction_in_r²SCAN_eV": 0.09, "to_add_for_a_free_energy_eV": {"against": "1 bar of F₂ and 0.2 bar of O₂", "100 °C": -0.06, "250 °C": -0.09, "400 °C": -0.12}}, {"charge": "−1", "starting_structures": "31, of which 31 shared their charge with a band, or had no bond to hold it", "no_form": "r²SCAN found none here, and the hybrids weren't tried."}], "levels_from_the_conduction_edge_eV": "None was found: in r²SCAN no form kept further electrons at the defect, so there it's probably a shallow donor.", "formation_energy_of_this_site's_bare_vacancy,_before_any_settling_elsewhere,_by_charge_eV": {"+2": {"r²SCAN": 1.44, "HSE06": 1.44, "DD-PBE0": 2.01, "HISS": 2.37, "HSE06, relaxed": 1.5}, "0": {"r²SCAN": 4.49, "HSE06": 4.44, "DD-PBE0": 4.45, "HISS": 5.16, "HSE06, relaxed": 4.41}}, "energy_of_filling_it_from_½F₂,_with_electrons_at_the_conduction_edge_eV": {"from charge 0 to +1": {"r²SCAN": -6.69, "HSE06": -6.47, "DD-PBE0": -6.21, "HISS": -6.86, "HSE06, relaxed": -6.4}, "from charge +2 to +1": {"r²SCAN": -3.64, "HSE06": -3.47, "DD-PBE0": -3.76, "HISS": -4.07, "HSE06, relaxed": -3.49}}, "if_it_parts_into_that_vacancy_and_a_distant_ion": {"added_ions_compared_in_this_cell": 2, "formation_energy_of_the_lowest_at_−1_eV": {"r²SCAN": -2.95, "HSE06": -2.83, "DD-PBE0": -3.12, "HISS": -3.58, "HSE06, relaxed": -2.87}, "its_sum_with_the_neutral_vacancy's_eV": {"r²SCAN": 1.54, "HSE06": 1.61, "DD-PBE0": 1.33, "HISS": 1.58, "HSE06, relaxed": 1.55}, "level_(+1/−1)_with_that_sum,_from_the_conduction_edge_eV": {"r²SCAN": 1.87, "HSE06": 1.82, "DD-PBE0": 1.54, "HISS": 1.64, "HSE06, relaxed": 1.77}, "note": "The bare vacancy is shallow in r²SCAN, so the band may take its electrons."}, "note_on_the_runs": "A run of rough relaxations has up to four, with the time of all and the steps of the longest.", "run_times": ["rough r²SCAN relaxations of a search, in our DFT code, 17 runs (174 atoms): 75 to 1,040 s each on 4 vCPUs (AMD EPYC, Intel Xeon).", "relaxations with a learned potential, and not DFT (174 atoms): 7 s on one shared H100.", "r²SCAN relaxation and single point, in our DFT code, 2 runs (174 atoms): 227 to 300 s each on 8 vCPUs (AMD EPYC, Intel Xeon).", "single points in HSE06, DD-PBE0, HISS, with the search for lower states, in our DFT code, 2 runs (174 atoms): 47 to 64 s each on one H100.", "HSE06 relaxation and single point, in our DFT code, 2 runs (174 atoms): 23 to 38 s each on one H100.", "r²SCAN force constants by finite differences, in our DFT code, 2 runs (174 atoms): 215 to 290 s each on 8 vCPUs (AMD EPYC).", "the molecule F₂ in each method, with its modes, in our DFT code (2 atoms): 262 s on 8 vCPUs (AMD EPYC 9755).", "the molecule O₂ in each method, in our DFT code (2 atoms): 76 s on one H200.", "rough r²SCAN relaxations of a search, in our DFT code (174 atoms): 41 s on 8 vCPUs (AMD EPYC).", "single points in r²SCAN, HSE06, DD-PBE0, HISS, with the search for lower states, in our DFT code (174 atoms): 137 s on one H100.", "single points in HSE06, with the search for lower states, in our DFT code (174 atoms): 40 s on one H100."]}